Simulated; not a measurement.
{"formula": "Ba3Zn2In2Sn4", "space_group": "P-3m1", "property": "Bader charges", "method": {"name": "r²SCAN, with Bader's analysis of the density", "program": "our DFT code", "known_error": "In our tests on over 100 crystals, our DFT code's and VASP's mean charges of an element differed by 0.01 e in the median, and by about 0.3 e at most, in perchlorates, where our DFT code's match a calculation with all the electrons."}, "notes": ["Sites are numbered by element in the order of the structure's list, and are given only where an element's atoms differ by 0.05 e or more.", "A Bader charge is not an oxidation state: in a salt it's usually smaller, and in an alloy it also counts how the atoms share the space.", "Our own script averages the atoms' charges, and gives any maximum of the density on a bond between two like atoms of a non-metal or metalloid to those atoms.", "Electrons between the atoms, as in an electride, count as an atom's unless the density has a maximum there.", "The values leave out spin–orbit coupling."], "structure": {"cell": {"a": 4.772, "c": 18.139}, "sites": [["Ba", "1a", 0, 0, 0], ["Ba", "2c", 0, 0, 0.2708], ["Zn", "2d", "1/3", "2/3", 0.1368], ["In", "2d", "1/3", "2/3", 0.561], ["Sn", "2d", "1/3", "2/3", 0.3916], ["Sn", "2d", "1/3", "2/3", 0.8649]], "relaxed_in": "r²SCAN", "starting_structure": "a calculated one from the Alexandria database"}, "values": {"mean_charges_e": {"Ba": 1.28, "Zn": -0.2, "In": 0.16, "Sn": -0.94}, "charges_of_unlike_sites_e": {"Sn1": -0.79, "Sn2": -1.09}, "mean_basin_volumes_Å3": {"Ba": 30.1, "Zn": 24.6, "In": 29.0, "Sn": 40.0}}, "ground_state": {"method": "r²SCAN", "program": "our DFT code", "energy_above_hull_meV_per_atom": 53, "magnetic_order": "none"}, "run_times": {"this_property": ["Our DFT code, r²SCAN single point with Bader charges (11 atoms, 324 k-points): 41 s on 4 vCPUs (AMD EPYC)."]}}